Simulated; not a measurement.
{"formula": "Sc2MnFeGe2", "space_group": "Ibam", "property": "altermagnetism and spin splitting", "method": {"name": "r²SCAN", "program": "dft", "known_error": "Its classing of a given order agreed with a second analysis for all 137 antiferromagnets in our tests, so it is as sure as the calculated order and structure."}, "notes": ["The remaining notes are on the crystal's structure and ground state.", "r²SCAN puts the magnetic metals Cr, Fe and Co too low in energy beside many of their compounds, so one that has been made can seem unstable, most of all where that element is among its competing phases.", "r²SCAN can give a metal moments that are too large, or that the real one lacks, and can choose the wrong order."], "structure": {"cell": {"a": 5.42, "b": 13.832, "c": 5.453}, "sites": [["Sc", "8j", 0.2463, 0.3317, 0], ["Mn", "4a", 0, 0, 0.25], ["Fe", "4b", 0.5, 0, 0.25], ["Ge", "8j", 0.2486, 0.6264, 0]], "relaxed_in": "r²SCAN", "starting_structure": "a calculated one from the Alexandria database"}, "values": {"is_altermagnet": false, "largest_spin_moment_within_a_sphere_μB": 3.56}, "ground_state": {"method": "r²SCAN", "program": "dft", "energy_above_hull_meV_per_atom": 13, "magnetic_order": "antiferromagnetic"}, "notes_on_the_results": {"notes": ["In the calculated order, spins are parallel out to 6.09 Å, and opposed in all of the Fe–Mn pairs at 6.92 Å and in all of the Fe–Fe pairs at 7.43 Å. The real crystal's pattern can be another.", "It isn't an altermagnet, since a translation takes one spin's atoms to the other's, which makes the two spins' bands the same at every k-point. None of the orders that were searched is one."]}}